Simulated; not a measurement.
{"formula": "Nb2Co2Au", "space_group": "P4/mbm", "property": "relaxed structure and formation energy", "method": {"name": "r²SCAN", "program": "our DFT code", "known_error": "On magnetic metals in our tests, it missed measured formation enthalpies by 0.08 eV per atom and volumes by 2% on average. Its competing phases and elements may have used any of our builds. Put on one zero, their energies agreed within 0.13 meV per atom in nine of ten, but about one magnetic run in fifty ended in another state."}, "notes": ["A learned potential took the relaxation's first steps, and DFT finished it. No distortion of lower symmetry was looked for, except any that an order of spins or orbitals brings, so the crystal may be unstable against one.", "The values with spin–orbit coupling rest on a further run, with no atom moved and the spins started along c. All the others leave it out. In our tests on six compounds, our DFT code and VASP differed by 0.01 eV per atom on average in the coupling's effect on the formation energy.", "The hull is built from a list of measured and predicted phases of these elements, in the same method. Most of those were relaxed by a learned potential and then loosely by DFT, which in a few left the potential's cell as it was.", "In our tests the cohesive energies of 22 transition metals missed by 0.4 eV per atom on average, and a compound carries its elements' errors in proportion.", "The states at the Fermi level are averaged over about 0.1 eV.", "The formation energy is relative to bcc Nb, ferromagnetic fcc Co (lower in r²SCAN than its usual form) and fcc Au.", "Our list of phases has no other structure of this formula, so none was compared.", "r²SCAN puts the magnetic metals Cr, Fe and Co too low in energy beside many of their compounds, so one that has been made can seem unstable, most of all where that element is among its competing phases. In our tests, the formation energies of CoSb, Co₂P, Zr₂Co, HfCo₂, FeGe, FeSi and Cr₃Si lay about 0.1 to 0.2 eV per atom above measured ones, but those of Pt's alloys with Cr or Fe (CrPt₃, FePt, FePt₃ and Fe₃Pt) lay about as far below.", "r²SCAN can give a metal moments that are too large, or that the real one lacks, and can choose the wrong order."], "structure": {"cell": {"a": 6.973, "c": 3.033}, "sites": [["Nb", "4g", 0.1679, 0.6679, 0], ["Co", "4h", 0.3693, 0.8693, 0.5], ["Au", "2b", 0, 0, 0.5]], "relaxed_in": "r²SCAN", "before_relaxation": {"source": "a calculated one from the Open Quantum Materials Database", "space_group": "P4/mbm", "cell": {"a": 6.935, "c": 3.079}, "sites": [["Nb", "4g", 0.1698, 0.6698, 0], ["Co", "4h", 0.3717, 0.8717, 0.5], ["Au", "2b", 0, 0, 0.5]]}}, "values": {"formation_energy_eV_per_atom": -0.115, "energy_above_hull_meV_per_atom": 12, "cohesive_energy_eV_per_atom": 5.26, "band_gap_eV": 0.0, "states_at_fermi_level_per_eV_per_atom": 0.6, "unenhanced_sommerfeld_coefficient_mJ_per_K2_per_mol_of_atoms": 1.42, "density_g_per_cm3": 11.27, "volume_Å3_per_atom": 14.75, "magnetic_order": "antiferromagnetic", "kind_of_order_is_decided_in_this_method": true, "net_moment_μB_per_formula_unit": 0.0, "formation_energy_with_spin_orbit_eV_per_atom": -0.131, "band_gap_with_spin_orbit_eV": 0.0, "states_at_fermi_level_with_spin_orbit_per_eV_per_atom": 0.59, "dimensions_of_bonding": 3, "is_polar": false, "nearest_neighbours_Å": {"Nb–Co": 2.5, "Co–Au": 2.73}, "neighbours": {"Nb": "6 Co (2 at 2.50 and 4 at 2.59 Å), 4 Au at 3.01 Å and 2 Nb at 3.03 Å", "Co": "6 Nb (2 at 2.50 and 4 at 2.59 Å), 1 Co at 2.58 Å and 2 Au at 2.73 Å", "Au": "4 Co at 2.73 Å, 8 Nb at 3.01 Å and 2 Au at 3.03 Å"}, "lowest_mixture_of_other_formulas": [{"formula": "NbCo", "space_group": "Pm-3m", "share_of_atoms": 0.6, "formation_energy_eV_per_atom": -0.127, "structure_is_from": "the Materials Project"}, {"formula": "NbAu2", "space_group": "P6/mmm", "share_of_atoms": 0.3, "formation_energy_eV_per_atom": -0.168, "structure_is_from": "the Materials Project"}, {"formula": "Co", "share_of_atoms": 0.1}], "energy_above_that_mixture_meV_per_atom": 12}, "run_times": {"relaxation_and_ground_state": ["The learned potential PET-OMat, first guess at the structure, which DFT may not use (10 atoms): 12 s on 4 vCPUs (AMD EPYC).", "Our DFT code, r²SCAN single point, 9 runs (10 atoms): from 11 s (288 k-points, light settings) to 44 s (288 k-points, spin-polarised, light settings) on 4 vCPUs (AMD EPYC), summing to 3.9 min.", "Our DFT code, r²SCAN single point, 8 runs (spin-polarised): from 15 s (10 atoms, 550 k-points) to 36 s (20 atoms, 144 k-points, light settings) on 16 vCPUs (AMD EPYC), summing to 2.8 min.", "Our DFT code, r²SCAN relaxation, 3 runs (10 atoms, spin-polarised): from 15 s to 18 s (both of those: 252 k-points, 5 steps) on 16 vCPUs (AMD EPYC), summing to 50 s.", "Our DFT code, r²SCAN single point with band energies (10 atoms, 550 k-points, bands at 262 k-points, spin-polarised): 32 s on 16 vCPUs (AMD EPYC).", "Our DFT code, r²SCAN single point with density of states (10 atoms, 250 k-points, 2,000-point k-mesh for the density of states, spin-polarised): 19 s on 16 vCPUs (AMD EPYC).", "Our DFT code, r²SCAN+SOC single point with density of states (10 atoms, 250 k-points, 2,000-point k-mesh for the density of states): 53 s on 16 vCPUs (AMD EPYC).", "Together these used 1.7 vCPU-hours."]}}